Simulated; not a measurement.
{"film": "amorphous In–Ga oxide (In:Ga = 3:1)", "defect": "one added H", "method": "Plane-wave PAW DFT in VASP 6.6.1, with the potentials In_d, Ga_d_GW, Zn, O and H, at 450 eV, in a periodic amorphous cell of about 72 metal atoms, made self-consistent at the one k-point (¼, ¼, ¼). Each run begins with a rough one in PBEsol, which in a charged cell gives a BRMIX warning, as it starts from neutral atoms. Every run is a single point at a structure that r²SCAN relaxed in our DFT code, in a cell that a learned potential had quenched. A defect's structure is a minimum from a search about one site. It needn't be the lowest there, nor its charge the stable one. The cell has one defect for about 100 O, and a uniform background cancels any charge. Its O are matched to the perfect film's by the least movement, which also names any vacant site, and a distance from the defect is from the nearest of that site and its H. r²SCAN and LAK are meta-GGAs, and HSE06 is a screened hybrid. A shift is a core electron's binding energy, as XPS sees it, less its element's mean in the perfect cell. An initial-state shift has no hole, and is that of the depth of r²SCAN's 1s level, for the metals too. A shift with the hole comes from the cost in total energy of taking an electron from one atom's O 1s, In 3d, Ga 2p or Zn 2p shell and out of the cell, while the valence electrons relax, without spin, and the atoms and the other core electrons are held. That cost less the 1s level's depth is set against its mean over eight O, or two atoms of that metal, drawn at random from the perfect cell, and the difference is added to the initial-state shift. A defect's cell is aligned with the perfect one on the levels of the half of the atoms that lie furthest from the defect. The atoms described are any hydroxyl's O, the nearest metal to any H on metal and, where electrons are trapped, the nearby metal or pair of metals whose spheres gain most s electrons in r²SCAN. Beside an H, those must also match the metals that hold the electrons in our DFT code. If that leaves no O or no metal, the most changed one is added, which is that within 4 Å whose 1s level the defect moves most, up or down. In, Ga and Zn count as bonded to O within 2.65, 2.35 and 2.5 Å, and to H within 2.45, 2.2 and 2.25, and H to O within 1.3.", "film's_making": "The film is modelled by 8 cubic, periodic and stoichiometric cells of 180 atoms, with no surface and no hydrogen of their own. A learned potential cooled each from a melt, at 10 K/ps from 1,900 to 700 K, at no pressure. r²SCAN relaxed the cells to zero pressure, though a cube keeps a shear stress of about 1 GPa, and aged them: it put a vacancy (neutral, and +2) or a proton at each O, or a hydride beside each metal atom, relaxed, undid that and relaxed again, and kept any form that was over 0.04 eV lower with no O–O or metal–metal bond. A wider search can still find lower ones. A sputtered or ALD film isn't made so, and its structure may differ.", "known_errors": "An initial-state shift can have the wrong sign beside a defect: in our first 450 or so defects, r²SCAN's hole added 0.4 to 1.0 eV at a hydroxyl, and took 0.3 to 1.0 eV from a metal with trapped electrons, 0.2 ± 0.1 from a hydride's metal and 0.1 ± 0.2 from an O beside a vacancy. Beside a charged defect that was alone, with no free carriers, the shifts would be roughly 0.2 eV higher for each positive charge and lower for each negative one, which can be 100% of them, and that isn't added. The few drawn atoms leave the zero of the shifts with a hole unsure by about 0.04 eV, or 8% of a shift of 0.5 eV. In five defects' cells, a cutoff of 600 eV or four k-points moved r²SCAN's shifts by at most 0.01 eV, or 2% of their mean size. Between gases, such shifts were within about 5% of those of PySCF with all electrons, though each metal had only two or three gases. No larger cell was tried, and no second code has repeated a film.", "lab_check": "Against hydroxyls' measured O 1s shifts in eight crystalline hydroxides and oxyhydroxides, r²SCAN's were 14% (0.16 eV) off on average, mostly too small, which passes our bar of 25%. LAK's and HSE06's were 12% off. In amorphous InGaZnO₄, ZnGa₂O₄ and ZnAl₂O₄, seven separations of O 1s from a metal's line, less the same in that metal's own oxide, were 92% (0.23 eV) off in r²SCAN, which misses that bar, though the sources themselves scatter by 0.1 to 0.3 eV. The shifts of metal–metal bonds in GaSe and InSe had the right sign and were 33% too small, but are too few for a test. No shift at a vacancy or a hydride was checked.", "series": "XPS shifts: added H atoms in amorphous In–Ga oxide (In:Ga = 3:1)", "cell": {"name": "cell 7, site 156", "atoms_with_no_defect": "In54 Ga18 O108", "side_Å": 13.26, "film's_density_g/cm³": 6.51}, "charge": "+1", "hydrogen_is": "a hydroxyl", "atoms_within_4_Å_of_the_defect_or_described_below,_by_their_numbers_in_this_cell,_xyz_in_Å": "H 180: 0.00 0.00 0.00; O 154: -0.44 0.53 0.73; O 156: 0.75 -0.96 -1.04; In 14: 2.15 0.76 -1.20; In 50: -0.41 -1.25 2.23; In 21: -2.10 1.49 -0.50; O 161: 0.35 1.93 -1.76; In 7: 0.67 2.44 1.12; O 114: 2.40 1.27 0.92; O 166: 1.53 -1.85 1.58; O 73: -3.18 -0.03 0.40; In 19: -1.47 -2.78 -0.74; O 138: -1.99 0.87 -2.43; In 49: 2.21 -2.40 -0.29; O 164: -1.68 -2.58 1.26; In 20: 0.50 -1.29 -3.07; O 170: -1.39 3.21 0.52; In 9: 2.73 -0.35 2.32; O 153: 0.82 -0.23 3.61; O 121: -1.96 -0.14 3.18; O 126: -1.43 -2.11 -2.74; O 116: 3.68 -0.69 -0.84; O 86: 2.22 -0.04 -3.28; O 124: -0.16 2.58 3.02; Ga 56: -0.64 1.82 -3.48; O 133: 0.66 -3.83 -0.87", "about_this_form": ["The film doesn't go back once this defect is undone, so its changes include a lasting rearrangement."], "atoms": [{"line": "O 1s of atom 154", "is": "a hydroxyl's O", "neighbours_(and_how_many_O_each_metal_has)": "In at 2.24 Å (6 O), In at 2.28 Å (5 O), In at 2.33 Å (6 O); H at 1.004 Å", "from_the_defect_Å": 1.0, "in_the_perfect_film": "In at 2.11 Å (6 O), In at 2.14 Å (5 O), In at 2.15 Å (6 O), In at 2.58 Å (7 O)", "moved_from_there_Å": 0.28, "initial-state_shift_in_r²SCAN_eV": 0.5, "of_which_the_change_from_the_perfect_film_eV": 0.96, "shift_with_the_hole_eV": {"r²SCAN": 0.94, "LAK": 1.07, "HSE06": 0.94}}, {"line": "In 3d of atom 14", "is": "the most changed metal within 4 Å", "neighbours": "O at 2.08, 2.14, 2.19, 2.22, 2.22 and 2.23 Å; nearest metal In at 3.15 Å", "from_the_defect_Å": 2.58, "in_the_perfect_film": "O at 2.18, 2.19, 2.20, 2.23, 2.25, 2.35 and 2.58 Å; nearest metal In at 3.08 Å", "moved_from_there_Å": 0.46, "initial-state_shift_in_r²SCAN_eV": -0.26, "of_which_the_change_from_the_perfect_film_eV": -0.44, "shift_with_the_hole_eV": {"r²SCAN": -0.28, "LAK": -0.25, "HSE06": -0.31}}], "other_atoms_within_4_Å": {"columns": "the atom (and its neighbours), its distance from the defect in Å, its initial-state shift in r²SCAN, and the change in that from the perfect film, in eV", "rows": ["O 156 (In3, was In4) 1.60 -0.15 -0.07", "In 50 (6 O, was 5 O) 2.59 -0.06 0.20", "In 21 (5 O, was 6 O) 2.62 0.21 0.29", "O 161 (In2Ga, was In3Ga) 2.64 -0.34 -0.12", "In 7 (6 O) 2.77 0.18 0.32", "O 114 (In4) 2.87 0.29 0.24", "O 166 (In3) 2.87 -0.35 0.10", "O 73 (InGa2) 3.20 -0.32 0.05", "In 19 (5 O, was 6 O) 3.23 0.42 0.01", "O 138 (In2Ga) 3.26 -0.11 0.20", "In 49 (6 O) 3.28 -0.65 -0.06", "O 164 (In3) 3.32 0.12 0.10", "In 20 (5 O) 3.37 0.10 0.05", "O 170 (In3Ga) 3.54 0.76 0.28", "In 9 (6 O) 3.60 0.06 0.14", "O 153 (In4) 3.71 0.00 0.12", "O 121 (In3Ga) 3.74 0.01 0.00", "O 126 (In4) 3.74 0.58 0.22", "O 116 (In4) 3.84 -0.23 -0.23", "O 86 (In4) 3.96 0.23 -0.01", "O 124 (In4) 3.98 0.08 0.03", "Ga 56 (5 O) 3.98 0.24 0.07", "O 133 (In4) 3.98 0.37 0.01"]}, "initial-state_shifts_in_r²SCAN_of_the_cell's_107_O_other_than_a_hydroxyl's": {"mean_change_from_the_perfect_film_of_the_15_within_4_Å_eV": 0.06, "greatest_eV": {"here": 0.91, "at_the_same_sites_in_the_perfect_film": 0.94}, "number_over_+0.8_eV": {"here": 2, "at_the_same_sites_in_the_perfect_film": 2}}, "rough_addition_to_the_shifts_beside_the_defect_if_it_were_alone,_with_no_background_or_free_carriers,_as_a_point_charge_in_the_film's_calculated_static_permittivity_eV": 0.17, "mean_seconds_for_one_hole_on_16_vCPUs,_with_the_last_two_starting_from_r²SCAN's_orbitals": {"the start in PBEsol": 329, "r²SCAN": 526, "LAK": 816, "HSE06": 2862}, "run_times": ["r²SCAN ground state, with core levels and field gradients, in VASP, 2 runs (180 to 181 atoms): 601 to 654 s each on 16 vCPUs (Intel Xeon).", "single points with a core hole in r²SCAN, then LAK, then HSE06, in VASP, 2 runs (181 atoms): 4,136 to 4,935 s each on 16 vCPUs (AMD EPYC).", "LAK ground state, with core levels and field gradients, in VASP (181 atoms): 968 s on 16 vCPUs (AMD EPYC).", "HSE06 ground state, with core levels and field gradients, in VASP (181 atoms): 2,466 s on 16 vCPUs (AMD EPYC)."]}